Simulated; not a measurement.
{"film": "amorphous TiSi₂O₆", "guest": "Cu", "method": "Plane-wave PAW DFT in our DFT code, at Γ, in fixed periodic cells with one added atom of the guest. Many starts were proposed by a learned potential, and r²SCAN found every structure here, with a cutoff of 330 eV, coarse grids and a held total spin. Energies are single points at those structures, with a free spin and the program's search for lower electronic states, in r²SCAN, r²SCAN+rVV10 and PBEsol at 570 eV, and in HSE06 and DD-PBE0 at 510 eV. (The cutoffs are smooth, and the program's warnings quote their upper ends, 10% higher.) Another method may prefer another site, spin or path than r²SCAN's. DD-PBE0 is PBE0 with 1/ε∞ of exact exchange, here 0.37. A full shell with a wide gap was tested for a magnetic state only in r²SCAN. There is no spin–orbit coupling, and no thermal or zero-point term. A cell's highest filled and lowest empty Kohn–Sham levels are given where they lie at the guest, shifted for its images, which can put them outside the gap.", "cells": "The film is modelled by 5 periodic cells, with no surface, which were chosen from 8 for a low energy and a wide gap. They were quenched from the melt, with springs to keep hot anions from pairing: 3 by the learned potential NEP89, under 1 GPa, at a median of about 10 K/ps and 2 by the learned potential PET-MAD-S 1.6 at a median of about 300 K/ps. The learned potential PET-MAD-S 1.6 then annealed each briefly and kept whichever of 210 or more local disturbances lowered it, and r²SCAN+rVV10 relaxed it to zero stress. This record uses 2 of them.", "check_against_measurements": "We found no measured energy of solution or charge level to check these against. Ten ions' bonds in silica, two silicate glasses and As₂Se₃ were a mean of 3.7% from those in X-ray absorption, and mostly too long, which missed our mark of 3%. The measured ions have compensating charges nearby, which these lack, and six are in a glass of another composition.", "known_errors": "Cells scatter by a median 0.14 eV, and in 10 trials another seed's first search moved the stablest energy by a mean of 0.15 eV (each about 6% of a typical one), and at worst by 0.65 eV. In cells four times as large, 9 energies at charge +1 moved by a mean of 0.02 eV (about 1%), 16 at +2 by 0.10 eV (2%), and 10 at higher charges by 0.25 eV (5%), and at worst by 0.53 eV. About a tenth of charged sites have a potential that is centred away from the guest, and can be further off. VASP's r²SCAN, at the same structures, differed from 21 energies of solution by a mean of 0.04 eV (1.5%). A search twice as hard found a site over 0.1 eV lower for 16 of 81 charges, and ended that much higher for 3. Real films have rarer and deeper sites, and other defects, than a few small cells do, and their density may differ.", "film_alone": {"atoms_in_a_cell": {"O": 72, "Si": 24, "Ti": 12}, "density_g_per_cm3": 2.47, "r²SCAN_permittivity_at_Γ_as_a_median_of_three_cells": {"static": 5.7, "optical": 2.7}, "gap_at_Γ_eV": {"r²SCAN": 3.78, "r²SCAN+rVV10": 3.78, "PBEsol": 3.38, "HSE06": 5.08, "DD-PBE0": 7.1}}, "definitions": "An energy of solution is that of moving one atom from its own crystal (fcc Cu, relaxed in each semilocal method on a dense mesh), or from the vacuum, to the lowest site found in a cell. Any electrons go to or from the middle of that method's gap. A real contact sets another Fermi level, and each eV higher adds the charge × 1 eV, so a negative energy needn't mean that the metal dissolves. A charge is the whole cell's, and needn't be the guest's oxidation state. Its images are corrected by Kumagai and Oba's scheme. Charges from −1 to +2 were tried. A learned potential relaxed over 100 starts in a cell, in its voids and its bonds, and at each charge r²SCAN relaxed the lowest few and some others. In cell 1 r²SCAN also started from low sites found there for Mo and Ni. In cell 2 r²SCAN also started from low sites found there for Ir and Ni. The guest replaces no atom, so a slow reaction with the film could end lower. A charge has values only if r²SCAN leaves no loose electron, hole or spin in the film in at least half of the cells, though the film's own bonds may take up or give a pair of electrons. A level under 0 or over the gap lies in a band. Two of the film's atoms count as bonded up to 0.33 Å over their covalent radii's sum, unless both are Si, Ge, B or P and they share two or more N, O or C neighbours. A bond is listed as broken or made only if their distance also changes by over 0.5 Å, and a metal's contacts with metals, Si or Ge aren't listed.", "stablest_charge_at_mid-gap": {"r²SCAN": "+1", "r²SCAN+rVV10": "+1", "PBEsol": "+1", "HSE06": "+1", "DD-PBE0": "+1"}, "its_mean_energy_of_solution_eV": {"from_its_crystal": {"r²SCAN": 0.24, "r²SCAN+rVV10": 0.21, "PBEsol": 0.49}, "from_the_free_atom": {"r²SCAN": -3.66, "r²SCAN+rVV10": -3.93, "PBEsol": -3.59, "HSE06": -3.19, "DD-PBE0": -3.36}}, "references'_moments_μB": {"the_free_atom": 1.0}, "mean_charge_levels_over_the_valence_edge_eV": {"r²SCAN": {"+2/+1": 0.91}, "r²SCAN+rVV10": {"+2/+1": 0.9}, "PBEsol": {"+2/+1": 0.42}, "HSE06": {"+2/+1": 1.72}, "DD-PBE0": {"+2/+1": 3.07}}, "methods_agree_on": {"the_stablest_charge": true, "the_sign_from_its_crystal": true, "the_sign_from_the_free_atom": true}, "by_charge": {"+1": {"mean_from_its_crystal_eV": {"r²SCAN": 0.24, "r²SCAN+rVV10": 0.21, "PBEsol": 0.49}, "mean_from_the_free_atom_eV": {"r²SCAN": -3.66, "r²SCAN+rVV10": -3.93, "PBEsol": -3.59, "HSE06": -3.19, "DD-PBE0": -3.36}, "r²SCAN_lowest_sites": {"cell 1": {"from_its_crystal_eV": 0.25, "charge_correction_in_that_eV": 0.26, "film's_bonds_changed": {"made": {"Ti–O": 1}}, "neighbours_Å": "O 1.81, O 1.86", "guest's_Bader_charge_e": 0.76, "cell's_moment_μB": 0, "highest_filled_level": {"over_the_film's_valence_edge_eV": 0.54, "share_on_the_guest": 0.84}, "atoms_within_3.6_Å_of_the_guest_xyz": "O 1.36 0.99 -0.67; O -1.37 -1.08 0.67; O -1.07 2.79 -0.06; Si -1.93 -2.24 -0.38; Ti -1.51 -0.75 2.55; O 1.43 -2.62 0.68; Ti 2.97 0.91 0.21; O 0.38 2.43 2.01; O -2.45 -1.46 -1.68; O -0.39 2.13 -2.56; O 0.10 -0.71 3.31; O -0.69 -3.23 -0.72; O 3.25 -0.80 0.59; Ti 1.80 1.83 -2.42"}, "cell 2": {"from_its_crystal_eV": 0.22, "charge_correction_in_that_eV": 0.27, "film's_bonds_changed": "none", "neighbours_Å": "O 1.87, O 1.96, O 2.51, O 2.55", "guest's_Bader_charge_e": 0.76, "cell's_moment_μB": 0, "highest_filled_level": {"over_the_film's_valence_edge_eV": 1.64, "share_on_the_guest": 0.85}, "atoms_within_3.6_Å_of_the_guest_xyz": "O -1.03 0.53 1.47; O 1.27 -0.64 -1.34; O -0.74 2.12 -1.13; O 1.74 1.86 -0.14; Si 0.84 2.43 -1.37; O 2.39 0.25 1.83; Si 2.48 -1.62 -0.71; O 2.06 -2.12 0.76; Si -1.86 -0.47 2.48; Si 1.54 0.05 -2.88; Si 2.62 1.73 1.22; O 1.27 1.62 -2.71; O -2.50 -1.73 1.74; Ti -1.86 2.23 2.05; Si 2.55 -1.34 2.12; O -0.45 3.22 1.51"}}}, "+2": {"mean_from_its_crystal_eV": {"r²SCAN": 1.22, "r²SCAN+rVV10": 1.19, "PBEsol": 1.76}, "mean_from_the_free_atom_eV": {"r²SCAN": -2.68, "r²SCAN+rVV10": -2.94, "PBEsol": -2.32, "HSE06": -2.37, "DD-PBE0": -2.87}, "r²SCAN_lowest_sites": {"cell 1": {"from_its_crystal_eV": 1.03, "charge_correction_in_that_eV": 0.96, "film's_bonds_changed": {"broken": {"Si–O": 1, "Ti–O": 1}, "made": {"Ti–O": 1}}, "neighbours_Å": "O 1.84, O 1.93, O 1.97, O 2.17", "guest's_Bader_charge_e": 1.22, "cell's_moment_μB": 1.0, "guest's_Hirshfeld_moment_μB": 0.66, "highest_filled_level": {"over_the_film's_valence_edge_eV": -1.12, "share_on_the_guest": 0.24}, "lowest_empty_level": {"over_the_film's_valence_edge_eV": 0.76, "share_on_the_guest": 0.64}, "atoms_within_3.6_Å_of_the_guest_xyz": "O 0.42 1.48 -1.01; O -0.83 -1.49 0.91; O 0.19 1.26 1.50; O -0.16 -1.54 -1.52; Si -0.35 -2.56 -0.24; Ti -0.85 2.55 0.46; O -2.12 1.80 -0.57; Si 1.47 1.07 2.52; Si 1.75 2.00 -1.78; Si -1.23 -1.20 -2.77; O -2.55 -0.63 -2.04; O 1.03 -3.28 0.18; O 2.90 0.89 -1.74; O 2.84 1.17 1.69; O 1.38 -0.39 3.21"}, "cell 2": {"from_its_crystal_eV": 1.4, "charge_correction_in_that_eV": 1.08, "film's_bonds_changed": "none", "neighbours_Å": "O 1.83, O 1.95, O 2.01, O 2.49", "guest's_Bader_charge_e": 1.27, "cell's_moment_μB": 1.0, "guest's_Hirshfeld_moment_μB": 0.71, "lowest_empty_level": {"over_the_film's_valence_edge_eV": -0.21, "share_on_the_guest": 0.7}, "atoms_within_3.6_Å_of_the_guest_xyz": "O -0.91 0.28 1.57; O 1.20 -0.72 -1.35; O -0.63 1.63 -0.99; O 1.84 1.67 -0.15; Si 0.88 2.23 -1.33; O 1.88 -2.11 0.77; O 2.33 0.15 1.91; Si 2.42 -1.71 -0.70; Si -1.83 -0.72 2.52; Si 1.51 -0.05 -2.93; O -0.41 2.96 1.53; Si 2.68 1.59 1.26; O 1.30 1.53 -2.73; Ti -1.82 2.01 2.15; O -2.40 -1.96 1.70; Si 2.49 -1.45 2.16"}}}}, "charges_with_no_value": {"−1": "In r²SCAN an electron lies in the film, away from the guest, in most or all of the cells.", "0": "In r²SCAN an electron lies in the film, away from the guest, in most or all of the cells."}, "doubts": ["Some of these results are doubtful; see the notes after them."], "notes_on_the_results": {"doubts": ["At charge +2 in cell 1, the film ends 0.06 eV lower in r²SCAN once the guest is taken out again, and that gain isn't counted."]}, "run_times": ["the guest's starting places, by geometry alone, 2 runs: 12 to 13 s each on 4 vCPUs (AMD EPYC).", "relaxations with a learned potential, and not DFT, 16 runs (109 atoms): 3 to 25 s each on one shared H100.", "relaxations at each charge, in r²SCAN at the searches' cutoff, in our DFT code, 2 runs (109 atoms): 1,279 to 1,723 s each on 16 vCPUs (AMD EPYC 9755, Intel Xeon).", "relaxations at each charge, in r²SCAN at the searches' cutoff, in our DFT code, 4 runs (109 atoms): 160 to 586 s each on 4 vCPUs (AMD EPYC 9755).", "relaxations of the film with the guest taken out, in r²SCAN at the searches' cutoff, in our DFT code, 3 runs (108 atoms): 101 to 292 s each on 4 vCPUs (AMD EPYC 9755, Intel Xeon).", "single points in r²SCAN, with the search for lower states, in our DFT code, 2 runs (108 atoms): 170 to 193 s each on 8 vCPUs (AMD EPYC 9755).", "single points in r²SCAN, then r²SCAN+rVV10, then PBEsol, with the search for lower states, in our DFT code, 6 runs (108 to 109 atoms): 96 to 280 s each on 8 vCPUs (AMD EPYC, AMD EPYC 9755, Intel Xeon).", "single points in HSE06, then DD-PBE0, with the search for lower states, in our DFT code, 2 runs (108 atoms): 19 to 23 s each on one H200.", "single points in HSE06, then DD-PBE0, with the search for lower states, in our DFT code, 3 runs (109 atoms): 342 to 661 s each on 16 vCPUs (AMD EPYC, Intel Xeon).", "single points in HSE06, then DD-PBE0, with the search for lower states, in our DFT code (109 atoms): 38 s on one H100.", "the free atom in r²SCAN, in our DFT code (1 atoms): 21 s on 8 vCPUs (AMD EPYC).", "the free atom in r²SCAN+rVV10, in our DFT code (1 atoms): 31 s on 8 vCPUs (AMD EPYC).", "the free atom in PBEsol, in our DFT code (1 atoms): 10 s on 8 vCPUs (AMD EPYC).", "the free atom in HSE06, in our DFT code (1 atoms): 35 s on 8 vCPUs (AMD EPYC).", "the free atom in DD-PBE0, in our DFT code (1 atoms): 76 s on 8 vCPUs (AMD EPYC).", "the guest's own crystal, relaxed in r²SCAN, in our DFT code (1 atoms): 8 s on 8 vCPUs (AMD EPYC).", "the guest's own crystal, relaxed in r²SCAN+rVV10, in our DFT code (1 atoms): 10 s on 8 vCPUs (AMD EPYC).", "the guest's own crystal, relaxed in PBEsol, in our DFT code (1 atoms): 7 s on 8 vCPUs (AMD EPYC)."]}